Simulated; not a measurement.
{"formula": "Ti6Al2N", "space_group": "P-3m1", "property": "surface energy and work function", "of": {"face": "(1 0 -1 0)", "termination": "TiAl, with 2 Ti at 0.83 Å beneath it as cut"}, "method": {"name": "r²SCAN on a slab", "program": "dft", "known_error": "In our r²SCAN tests on four faces of Fe and Ni, work functions were 0.25 to 1.0 eV too low, and Fe's mean surface energy matched measurement; other magnets' are untested."}, "notes": ["The slab was started in the crystal's magnetic order, and no other was tried at the face.", "The surface stress is rough: in our test on one face of a metal, it went from 0.8 to 1.9 N/m with the mesh and the thickness.", "The cut breaks 29.4 Ti–Al (2.87 to 2.89 Å) and 14.7 Ti–Ti (2.87 Å) bonds per nm², for the two new faces together.", "The slab is bare and stoichiometric. A learned potential (PET-OMat) chose its cut and starting positions, from which r²SCAN relaxed it. A reconstruction may have been missed, and no other thickness was tried."], "caution": "The crystal's structure or ground state is in some doubt; see the notes after the results.", "values": {"surface_energy_J_per_m2": 1.99, "work_function_eV": 4.25, "tensile_surface_stress_averaged_over_directions_N_per_m": 1.7, "outer_atoms_move_out_from_slab_middle_A": {"Al": -0.01, "Ti": 0.01}}, "structure": {"cell": {"a": 5.778, "c": 4.708}, "sites": [["Ti", "6i", 0.1681, 0.8319, 0.256], ["Al", "2d", "1/3", "2/3", 0.7552], ["N", "1a", 0, 0, 0]], "relaxed_in": "r²SCAN", "starting_structure": "a guess, made by putting other elements into another crystal's structure, and relaxing or resizing it with learned potentials", "slab": {"atoms": 54, "thickness_A": 15.0, "surface_cell": {"a": 5.78, "b": 9.42, "gamma": 90.0}}}, "ground_state": {"method": "r²SCAN", "program": "dft", "energy_above_hull_meV_per_atom": 8, "magnetic_order": "antiferromagnetic", "kind_of_order_is_decided_in_this_method": false}, "notes_on_the_results": {"notes": ["The remaining notes are on the crystal's structure and ground state.", "The magnetic order is undecided, since the lowest states are too close to rank with confidence. Only some starts reach its moments, and DFT often gives such a metal moments that the real one lacks, so this one's may not be real."]}, "run_times": {"this_property": ["The learned potential PET-OMat, first guess at the structure, which DFT may not use (18 atoms): 8 s on 4 vCPUs (Intel Xeon).", "The learned potential PET-OMat, screening and relaxations of candidate slabs, 5 runs: from 31 s (at most 96 atoms, 1 face) to 74 s (at most 96 atoms, 10 faces) on 16 vCPUs, summing to 3.8 min.", "r²SCAN relaxation in a fixed cell, 3 runs (spin-polarised, cell with vacuum): from 3.1 min (36 atoms, 49 k-points, 5 steps) to 18 min (54 atoms, 21 k-points, 6 steps) on 16 vCPUs, summing to 35 min.", "r²SCAN relaxation in a fixed cell, 2 runs (54 atoms, 21 k-points, spin-polarised, cell with vacuum): 66 min (7 steps) and 71 min (6 steps) on 32 vCPUs (AMD EPYC).", "r²SCAN single point, 7 runs (spin-polarised): from 27 s (18 atoms, 700 k-points) to 18 min (54 atoms, 40 k-points, cell with vacuum) on 16 vCPUs, summing to 48 min.", "r²SCAN single point (54 atoms, 40 k-points, spin-polarised, cell with vacuum): 50 min on 32 vCPUs (AMD EPYC).", "r²SCAN relaxation in a fixed cell, with its SCF unconverged, 2 runs (54 atoms, 21 k-points, spin-polarised, cell with vacuum): 19 min each on 16 vCPUs (AMD EPYC).", "r²SCAN single point, with its SCF unconverged (54 atoms, 40 k-points, spin-polarised, cell with vacuum): 71 min on 16 vCPUs (AMD EPYC).", "Together these used 152 vCPU-hours.", "These runs were for 5 cuts of its faces together."]}}